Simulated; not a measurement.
{"material": "amorphous SiO₂/largely crystalline HfO₂ with an oxide layer of 75% Ac and 25% Gd", "family": "dipole layers between amorphous silica and largely crystalline hafnia", "design": {"dopant": "Gd", "codopant": "Ac", "share": 75}, "added_cations_1e14_per_cm2": {"Ac": 5.44, "Gd": 1.81}, "method": "Learned potentials made this structure. NEP89 quenched the two films, and PET-MAD relaxed them, and then, with every mass set to 25 u, melted the middle of the stack at 5000 K, held it at 3200 K for 4.5 ps, cooled it to 1400 K in 9 ps and then to 100 K, and relaxed it. r²SCAN in VASP at 420 eV (PAW, Γ point, dipole correction) then relaxed it for up to 12 steps, towards 0.12 eV/Å. Atoms tagged 0 stayed where the potentials put them, and those tagged 2 moved as one body. A threshold shift is the vacuum step of a blank, which is the same stack with a layer of HfO₂, less this stack's. The learned potential is poor for open 4f shells, so it melted Y in place of Gd, and only the DFT relaxation tells the two apart. There Gd is trivalent, with its 4f electrons held in the core, so their levels are left out of the gap. Our DFT code has no PAW file of Eu, Gd or Yb with 4f in the core, so VASP calculated these cells. The undoped ones are our DFT code's.", "check_against_measurements": {"summary": "This method missed its check against measured shifts twice. At first, against the stack with no layer, only three of La, Al, Y, Mg and Sc had the right sign, where four were asked. The blank was brought in after that, and Ti, Ta, Sr and three lanthanides were tried, the last with Y standing in for them in the melt. Differences between layers were then 0.32 V off (root mean square), where 0.25 was allowed and predicting no change gives 0.44. Against the blank, ten of the 11 shifts were too negative, and two of the three measured as positive weren't reproduced. The most negative shift was about twice the largest reported for it, and for the four new elements with negative measured shifts, differences were no better than predicting none. So the check supports a large change's direction, and not its size. Most measured doses are unknown, and two values are inferred from abstracts. The other elements, and the gap, thickness and energy, are unchecked.", "properties": {"threshold shift": {"bar": "missed, with differences between layers 0.32 V off, where 0.25 was allowed and predicting no change gives 0.44, and two of three measured positive shifts not reproduced", "least_change_taken_as_resolved": "0.75 V"}}}, "limits": "There is no silicon channel, gate metal or fixed charge, and the layer was put at the interface by hand. The potentials have no explicit long-range electrostatics. PET-MAD's energies favour large dipoles more than r²SCAN's do, so it probably exaggerates differences between layers. The slab's free faces can set its gap. The melt's height is fixed by an assumed volume for each oxide, which the added thickness mostly repeats.", "zero_of_the_shifts": "The blank only adds HfO₂ to HfO₂, which should shift nothing, yet its vacuum step lies 0.26 ± 0.05 V from that of the stack with no layer, for an unknown cause. So the zero of these shifts is unsure by about that much, and those from the blank were mostly more negative than the measured ones.", "cells": 128, "threshold_shift_V": {"mean": -0.62, "standard_error": 0.065}, "added_thickness_angstrom": {"mean": 3.186, "standard_error": 0.024}, "slab_gap_r2SCAN_plus_HSE06_opening_eV": {"mean": 4.848, "standard_error": 0.043}, "energy_per_cation_from_crystalline_oxide_eV": {"mean": -0.596, "standard_error": 0.029}, "single_cells_shifts_V": [-0.85, -0.92, -0.7, -1.49, -0.59, 0.89, 0.14, -0.89, 0.05, -0.88, -2.07, -0.69, -2.71, -1.47, 0.42, -0.45, -0.4, -0.82, -0.36, -0.53, -1.66, -1.63, -1.24, -0.7, 0.44, -0.64, -1.19, -0.65, 0.03, -0.25, 0.82, -1.4, -1.34, 0.03, 0.62, -0.77, -1.16, 0.27, -0.59, -0.73, 0.59, -1.35, -0.5, -0.45, -0.53, 1.53, -1.63, -0.27, -0.87, 0.35, -0.45, -1.85, -0.52, -0.93, -0.02, -0.79, -0.98, -0.98, -0.04, -1.11, -1.55, -0.34, -1.42, -1.52, -0.87, -1.88, -0.06, -0.6, -1.9, -0.25, -1.67, 0.67, 0.32, -0.7, -0.58, -0.73, -0.71, -0.04, -0.71, -0.91, -0.6, 0.47, -0.8, -1.29, 0.12, -1.52, -0.72, 0.87, -0.11, -0.49, -0.49, -1.34, -0.25, -0.59, -0.32, 1.15, -1.39, -1.38, 0.08, -1.67, -0.99, -1.59, 0.49, -0.28, -1.01, -1.31, -1.02, 0.1, -0.8, -1.7, -0.21, -1.04, -1.45, 0.77, -0.04, -0.59, -0.71, -1.29, 0.26, -0.4, -0.72, -0.43, -1.14, -0.05, -0.08, -1.0, -0.05, -0.49], "report": "Means over 128 cells, each ± its standard error. Learned potentials melted, quenched and relaxed them, and r²SCAN relaxed their middles further.\nThreshold shift from the blank: −0.62 ± 0.06 V. Single cells scatter by 0.74 V, with quartiles of −1.12, −0.67 and −0.11 V.\nThat is a dipole of −0.23 ± 0.02 D for each added cation, counted positive where the hafnia's side is positive.\nFrom the stack with no layer, the shift would be −0.36 ± 0.06 V. The check against measurements didn't settle which zero is better.\nFormal ionic charges on the same atoms, with no electronic screening, would give +0.11 ± 0.30 V from the blank.\nNo measured shift was compared for Ac.\nMeasured with Gd alone, in other stacks: about −0.35 V from a cap of unknown dose, though +0.11 V without the gate's silicon overlayer (Caraveo-Frescas et al., Applied Physics Letters, 2012).\nAc: effective coordination number 5.7, with Ac–O bonds of 2.54 Å. Of its oxygens, 46% also bind Si and 57% Hf. Its depths have a standard deviation of 2.2 Å.\nGd: effective coordination number 5.2, with Gd–O bonds of 2.28 Å. Of its oxygens, 47% also bind Si and 50% Hf. Its depths have a standard deviation of 2.3 Å.\nAgainst the stack with no layer, Si–O–Si bridges change by −2.4 ± 0.2 a cell, and oxygens on just one Si by +4.9 ± 0.4. Against the blank, whose HfO₂ itself opens about two bridges, they change by −0.4 ± 0.2 and +0.8 ± 0.4.\nThickness added to the stack with no layer: +3.19 ± 0.02 Å. The melt was held 3.24 Å taller, by an assumed 44.6 Å³ for each added cation with its oxygen, so this thickness mostly repeats an input.\nGap of the whole slab: 4.85 ± 0.04 eV, against 5.09 in the blank. It is r²SCAN's mean of 3.85 eV, plus the 1.00 eV that HSE06 adds in 4 of the cells.\nIn r²SCAN the highest filled state lies 92% on O, with 20% in the two unmelted outer layers. In r²SCAN the lowest empty state lies 60% on Hf, 24% on O, 6% on Ac, 6% on Si, with 62% in the two unmelted outer layers. A state's shares are of its weight inside VASP's PAW spheres, and another division would give other shares.\nEnergy to take in a cation from Ac₂O₃ (space group 164, relaxed in r²SCAN in VASP) and Gd₂O₃ (space group 206, relaxed in r²SCAN in VASP): −0.60 ± 0.03 eV. It includes what the fast quench leaves in the glass.\nThe learned potential is poor for open 4f shells, so it melted Y in place of Gd, and only the DFT relaxation tells the two apart. The undoped ones are our DFT code's.\nr²SCAN's root mean square force on the melted atoms was 0.43 eV/Å before it relaxed them. The largest force left in a cell has a median of 0.17 eV/Å, and is at most 1.08.", "run_times": ["melt and quench of 2 cells with the learned potential PET-MAD, 64 runs (164 atoms): 2,941 to 5,178 s each on 4 vCPUs (AMD EPYC, Intel Xeon).", "r²SCAN relaxation in VASP, 128 runs (164 atoms): 1,108 to 4,688 s each on 16 vCPUs (AMD EPYC, Intel Xeon).", "HSE06 single point in VASP, 4 runs (164 atoms): 1,620 to 2,258 s each on 16 vCPUs (AMD EPYC, Intel Xeon)."]}